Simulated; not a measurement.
{"formula": "CsZnPuSe3", "space_group": "Cmcm", "property": "Bader charges", "method": {"name": "r²SCAN+rVV10, with Bader's analysis of the density", "program": "our DFT code", "known_error": "In our tests on over 100 crystals, our DFT code's and VASP's mean charges of an element differed by 0.01 e in the median, and by about 0.3 e at most, in perchlorates, where our DFT code's match a calculation with all the electrons."}, "notes": ["A Bader charge is not an oxidation state: in a salt it's usually smaller, and in an alloy it also counts how the atoms share the space.", "Our own script averages the atoms' charges, and gives any maximum of the density on a bond between two like atoms of a non-metal or metalloid to those atoms.", "The values leave out spin–orbit coupling.", "The remaining notes are on the crystal's structure and ground state.", "A partly filled 5f shell has several states in r²SCAN, and a calculation can end in one that is up to 0.1 eV per atom above the lowest, with another gap and another ranking of the magnetic orders.", "r²SCAN puts the filled 5f levels of plutonium too high and the empty ones too low, so the real gap may be much wider than r²SCAN's.", "r²SCAN+rVV10 can choose the wrong magnetic order, or give one to a crystal that really has none."], "caution": "The crystal's structure or ground state is in some doubt; see the notes after the results.", "structure": {"cell": {"a": 4.203, "b": 15.701, "c": 11.191}, "sites": [["Cs", "4c", 0, 0.2595, 0.25], ["Zn", "4c", 0, 0.541, 0.25], ["Pu", "4a", 0, 0, 0], ["Se", "4c", 0, 0.9461, 0.25], ["Se", "8f", 0, 0.3793, 0.5642]], "relaxed_in": "r²SCAN+rVV10", "starting_structure": "a calculated one from the Alexandria database"}, "values": {"mean_charges_e": {"Cs": 0.81, "Zn": 0.73, "Pu": 1.72, "Se": -1.09}, "mean_basin_volumes_Å3": {"Cs": 38.0, "Zn": 14.5, "Pu": 21.2, "Se": 36.9}}, "ground_state": {"method": "r²SCAN+rVV10", "program": "our DFT code", "energy_above_hull_meV_per_atom": 0, "magnetic_order": "ferromagnetic", "kind_of_order_is_decided_in_this_method": false}, "notes_on_the_results": {"notes": ["The remaining notes are on the crystal's structure and ground state.", "The ground state's moments on plutonium are the spins alone, without the orbital moments that spin–orbit coupling brings. The real moments on plutonium, and their order, may be quite different, or they may vanish.", "The magnetic order is undecided, since the lowest states are too close to rank with confidence."]}, "run_times": {"this_property": ["Our DFT code, r²SCAN+rVV10 single point with Bader charges (12 atoms, 160 k-points, spin-polarised): 39 s on 16 vCPUs (AMD EPYC)."]}}